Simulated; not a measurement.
{"formula": "Na(O2)4", "space_group": "R-3m", "property": "magnetic moments under pressure", "method": {"name": "r²SCAN, from cells of slightly less and more volume with the shape and atoms relaxed, at 0 K", "program": "dft", "known_error": "In our tests of r²SCAN on three strongly magnetic metals, the net moment's fall with pressure was within 12% of the measured one in two of them, but three times too small in YFe₂, and in 29 crystals whose d ln m/d ln V was 1 or more, another meta-GGA found no magnetic order in half, and typically differed by a factor of two in the rest."}, "notes": ["The remaining notes are on the crystal's structure and ground state.", "r²SCAN can give a metal moments that are too large, or that the real one lacks, and can choose the wrong order."], "caution": "The crystal's structure or ground state is in some doubt; see the notes after the results.", "values": {"log_moment_slope_with_log_volume": 0.14, "hydrostatic_bulk_modulus_GPa": 13.6}, "structure": {"cell": {"a": 5.925, "c": 13.32}, "sites": [["Na", "3a", 0, 0, 0], ["O", "6c", 0, 0, 0.4548], ["O", "18h", 0.162, 0.838, 0.787]], "relaxed_in": "r²SCAN", "starting_structure": "a guess, made by putting other elements into another crystal's structure, and relaxing or resizing it with learned potentials"}, "ground_state": {"method": "r²SCAN", "program": "dft", "energy_above_hull_meV_per_atom": 19, "magnetic_order": "ferrimagnetic", "kind_of_order_is_decided_in_this_method": false}, "notes_on_the_results": {"notes": ["With 2% less and more volume (steps of 0.02 in ln V), and the shape and atoms relaxed, in the same magnetic order, the pressure changes by +0.29 and −0.26 GPa, which is a bulk modulus of 13.6 GPa. Each 1% of volume changes a by 0.39% and c by 0.23%.", "The integral of the spin density's size, which is 0.78 μB per atom, changes by −0.29% when squeezed and by +0.27% when stretched, so d ln m/d ln V is 0.14. The net moment doesn't change.", "The remaining notes are on the crystal's structure and ground state.", "The crystal's relaxation began in space group Cm with 9 atoms in the primitive cell, and ended within 0.03 Å of the higher symmetry of space group R-3m.", "Learned potentials relaxed some other structures of this formula and put them higher, and DFT didn't calculate them, so one may still be lower.", "The magnetic order is undecided, since the lowest states are too close to rank with confidence.", "The crystal's O₂ or O₃ groups have unpaired electrons, which r²SCAN spreads into a band. The superoxides of K, Rb and Cs are really insulators (Kováčik et al., 2012, arXiv:1206.1423), and this crystal may well be one too."]}, "run_times": {"this_property": ["r²SCAN relaxation in a fixed cell, 9 runs (9 atoms, 336 k-points, spin-polarised): from 15 s (1 step) to 45 s (5 steps) on 16 vCPUs (Intel Xeon), summing to 4.1 min."]}}